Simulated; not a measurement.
{"formula": "MgMo3S4", "space_group": "P-1", "property": "point defect", "of": {"defect": "Mo vacancy", "site": ["Mo", "2i", 0.4562, 0.0957, 0.7694]}, "method": {"name": "HSE06 supercell at one k-point, with the atoms held where r²SCAN left them after a search in PBEsol, and corrected for its size", "program": "VASP 6.6.1, with our DFT code for the band gap and the permittivities, and pydefect 0.10.1 for the correction"}, "notes": ["Each charge's spin was chosen at a k-point that splits degenerate levels, and in PBEsol unless another came close there, so a higher one may be the true one.", "The remaining notes are on the crystal's structure and ground state.", "The gap in r²SCAN is typically 20 to 30% too narrow, by our tests."], "caution": "Some of these results are doubtful; see the notes after them.", "structure": {"cell": {"a": 6.691, "b": 6.627, "c": 6.571, "alpha": 98.09, "beta": 90.94, "gamma": 100.07}, "sites": [["Mg", "2i", 0.1026, 0.291, -0.0169], ["Mo", "2i", 0.2359, 0.0313, 0.4164], ["Mo", "2i", 0.3962, 0.7282, 0.5411], ["Mo", "2i", 0.4562, 0.0957, 0.7694], ["S", "2i", 0.1128, 0.8767, 0.7312], ["S", "2i", 0.2101, 0.673, 0.2027], ["S", "2i", 0.2894, 0.3616, 0.636], ["S", "2i", 0.402, 0.2061, 0.1441]], "relaxed_in": "r²SCAN", "starting_structure": "a calculated one from the Materials Project"}, "values": {"host_band_gap_eV": 1.89, "stable_charges": [0, -1, -2], "further_charges_may_be_stable": true, "transition_levels": [{"charges": "0/-1", "above_valence_band_eV": 0.63, "below_conduction_band_eV": 1.26}, {"charges": "-1/-2", "above_valence_band_eV": 1.37, "below_conduction_band_eV": 0.52}]}, "ground_state": {"method": "r²SCAN", "program": "our DFT code", "energy_above_hull_meV_per_atom": 0, "magnetic_order": "none"}, "notes_on_the_results": {"notes": ["Charges from +2 to −4 were calculated, in a supercell of 48 atoms whose images lie 9.5 Å apart. There, at one mean-value k-point, away from Γ, VASP relaxed 17 defect structures with PBEsol, and then, with r²SCAN, the best at each charge that the defect held. A relaxation stops, often at its first step in the second functional, once it is predicted to gain under 4 meV more in the first or 8 meV in the second, and that gain is counted. One that runs out of steps may have up to 50 meV left. The size correction (after Kumagai and Oba) uses a static permittivity of 15 to 26 by axis. Of three sites it is on the one that is lowest at a charge of 0, by 0.11 and 0.15 eV in PBEsol. Its other charges were started only there, and on another site its levels may differ.", "VASP then ran HSE06 on five of the defect's structures and on the perfect cell, with the atoms held. Those are the states that were stable in r²SCAN or might become so, and the hybrid hasn't tested any other charge. The valence-band top is the perfect cell's highest level, moved by r²SCAN's step from its k-point to the true top, and the gap of 1.9 eV is HSE06's by our DFT code.", "As the Fermi level rises through the gap, the defect's charge goes from 0 to −1, then −2. (0/−1) lies 0.63 eV above the valence-band top and 1.26 eV below the conduction-band bottom. (−1/−2) lies 1.37 eV above the valence-band top and 0.52 eV below the conduction-band bottom. No positive state was found to be stable in the gap.", "Counting from the valence-band top, the study from r²SCAN's energies, in the same gap, has (0/−1) at 0.83 eV; (−1/−2) at 1.46 eV; (−2/−3) at 1.89 eV.", "At a charge of 0, its 5 nearest S (at first 2.47 to 2.52 Å away) move by under 0.05 Å on average, and its 4 nearest Mo (at first 2.61 to 2.67 Å away) move about 0.05 Å inwards. At a charge of −1, with one unpaired electron and 92% of the atoms' spin on four Mo, its 5 nearest S (at first 2.47 to 2.52 Å away) move by under 0.05 Å on average, and its 4 nearest Mo (at first 2.61 to 2.67 Å away) move by up to 0.1 Å outwards and 0.1 Å inwards. At a charge of −2, with two unpaired electrons and 90% of the atoms' spin on four Mo, its 5 nearest S (at first 2.47 to 2.52 Å away) move by under 0.05 Å on average, and its 4 nearest Mo (at first 2.61 to 2.67 Å away) move about 0.05 Å inwards.", "At a charge of −3, HSE06 leaves a force of 0.9 eV/Å, net of any in the perfect cell, on an atom of a localised state that misses being stable by 0.03 eV, so that state might gain up to some tenths of an eV by relaxing.", "The study in r²SCAN has these doubts, which the hybrid hasn't tested. Two or more of the vacancy's holes can bond the anions around it in many ways, and the search began from few of those. In our tests on cations' vacancies a wider one lowered some states by over 1 eV, and changed the stable charges of 25 of 38, mostly by adding a positive one low in the gap. So at the charges that hold that many holes the energy may be too high, and a stable charge or a level may be missing or wrong.", "In r²SCAN another spin lay about as low at a charge of −2. The hybrid wasn't run with that spin, so such a charge may be more stable than it seems here.", "The remaining notes are on the crystal's structure and ground state.", "The crystal's relaxation moved far from the starting structure."], "on_the_method": {"known_error": "This sort of defect wasn't checked systematically, but donors' levels deeper than 0.1 eV were 0.3 eV from measured ones on average, and anion vacancies' 0.5 eV."}}, "run_times": {"this_property": ["Our DFT code, r²SCAN single point (16 atoms, 36 k-points): 9 s on 4 vCPUs (AMD EPYC).", "Our DFT code, HSE06 single point with band energies (16 atoms, 60 k-points, bands at 10 k-points): 6.1 min on 16 vCPUs (Intel Xeon).", "Our DFT code, r²SCAN single point with band energies (16 atoms, 80 k-points, bands at 4 k-points): 5 s on 16 vCPUs (AMD EPYC).", "Our DFT code, r²SCAN DFPT Γ-point phonons, permittivity and Born charges with their ground state (16 atoms, 90 k-points, further k-points of its own for the field's response): 74 s on 16 vCPUs (AMD EPYC).", "pydefect, finite-size charge corrections, 22 runs: 2 to 3 s each on 4 vCPUs, summing to 50 s.", "Its runs, timed or not, include those on the perfect crystal, and the semilocal search for the defect's structures."]}}